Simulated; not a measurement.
{"formula": "HgCr2Se4", "space_group": "Fd-3m", "property": "relaxed structure and ground state", "method": {"name": "optB88-vdW", "program": "VASP 6.6.1", "in_general": "The crystal is relaxed with density functional theory in VASP, a plane-wave PAW code, using optB88-vdW, a nonlocal van der Waals functional, with spin. DFT starts from a learned potential's guess (PET-MAD or PET-OMat) where that lies near the starting structure, and from the starting structure too where the guess goes far. A few collinear magnetic orders are tried wherever a moment survives, and the relaxation keeps the starting symmetry unless such an order lowers it. All this is at 0 K, for perfectly ordered crystals, without zero-point energy, spin–orbit coupling or a Hubbard U. VASP gives the energies, forces and stresses, and our own optimiser moves the atoms and the cell, with the stress corrected for the finite cutoff.", "caveats": ["This functional's exchange is a GGA's, which makes a magnetic insulator's gap far too narrow, or closes it. In our test rev-vdW-DF2 gave NiCl₂ 1.0 eV, where HSE06 gave 4.2.", "The ground state's runs didn't search the filling of the open d or f shell, so a state of lower energy, perhaps with a gap, may have been missed."]}, "notes": ["This functional's exchange is a GGA's, which makes a magnetic insulator's gap far too narrow, or closes it. In our test rev-vdW-DF2 gave NiCl₂ 1.0 eV, where HSE06 gave 4.2."], "values": {"volume_Å3_per_atom": 23.01, "density_g_per_cm3": 6.4, "formation_energy_eV_per_atom": -0.446, "band_gap_eV": 0.0, "magnetic_order": "ferromagnetic", "net_spin_moment_μB_per_formula_unit": 6.0, "largest_atomic_spin_moment_μB": 2.86}, "structure": {"origin_choice": 2, "cell": {"a": 10.881}, "sites": [["Hg", "8a", 0.125, 0.125, 0.125], ["Cr", "16d", 0.5, 0.5, 0.5], ["Se", "32e", 0.2661, 0.2661, 0.2661]], "relaxed_in": "optB88-vdW", "starting_structure": "a calculated one from the Materials Project", "before_relaxation": {"space_group": "Fd-3m", "origin_choice": 2, "cell": {"a": 10.838}, "sites": [["Hg", "8a", 0.125, 0.125, 0.125], ["Cr", "16d", 0.5, 0.5, 0.5], ["Se", "32e", 0.2655, 0.2655, 0.2655]]}}, "notes_on_the_results": {"notes": ["Relaxed HgCr₂Se₄: space group Fd-3m, 14 atoms in the primitive cell, 23.01 Å³ per atom, 6.40 g/cm³", "Neighbours: Hg has 4 Se at 2.66 Å [HgSe₄ tetrahedron]. Cr has 6 Se at 2.56 Å [CrSe₆ octahedron, angles 82 to 98°]. Se has 3 Cr at 2.56 Å and 1 Hg at 2.66 Å. The shortest Cr–Cr distance is 3.85 Å.", "Formation energy: −0.446 eV per atom, from β-Hg (space group I4/mmm; optB88-vdW puts this form 26 meV per atom lower than α-Hg), antiferromagnetic bcc Cr (space group Im-3m) and trigonal Se (space group P3_121).", "Magnetism: ferromagnetic, with a net moment of 6.00 μB per formula unit (μ₀M = 0.434 T). The moments within atomic spheres, whose radii are about 0.4 of each atom's shortest bond and so grow with it, are Cr 2.86, Se −0.08 μB.", "This is the lowest state found from six collinear starts. On the structure relaxed from parallel spins, rougher runs with fewer k-points give the states these energies in meV per Cr, by the share of Cr–Cr pairs that are opposed: parallel, 0; 1/4 at 3.85 Å and half at 6.66 Å, +14.9; 1/3 at 3.85 Å and 2/3 at 6.66 Å, +18.1; 2/3 at 3.85 Å and 1/3 at 6.66 Å, +49. With each relaxed and with the full k-points, the best other state lies 14.4 meV per Cr higher. The gap depends on that small lead: on the k-points of the final runs in optB88-vdW, the opposed order at +14.4 meV per Cr has a gap of about 0.3 eV, where this one has none. The list leaves out further states, from +59 up.", "Band gap (optB88-vdW): none, as the valence and conduction bands overlap, by at least 0.05 eV. The density of states at the Fermi level, averaged over about 0.1 eV, is 0.02 per eV per atom. Its spin polarisation is 56%, in favour of the majority spin. It only just counts as a half-metal: the majority spin has a gap of 0.35 eV, with the Fermi level 0.12 eV above the gap's lower edge. But the average reaches an edge of that gap, so the polarisation isn't a half-metal's 100% in the other spin, and the crystal may only be near one."]}, "run_times": {"this_calculation": ["VASP, optB88-vdW single point, 6 runs (14 atoms): from 95 s (16 k-points, spin-polarised, light settings) to 7.3 min (6×6×6 k-mesh, spin-polarised) on 16 vCPUs, summing to 19 min.", "VASP, optB88-vdW single point, 4 runs (28 atoms, spin-polarised): from 4.8 min (32 k-points, light settings) to 16 min (108 k-points) on 32 vCPUs (AMD EPYC), summing to 34 min.", "The learned potential PET-OMat, finite-difference Hessian to precondition DFT's relaxation, 2 runs: 7 s (14 atoms) and 14 s (28 atoms) on 4 vCPUs (AMD EPYC).", "VASP, optB88-vdW relaxation (14 atoms, 4×4×4 k-mesh, spin-polarised, 3 steps): 10 min on 16 vCPUs (Intel Xeon).", "VASP, optB88-vdW relaxation (28 atoms, 108 k-points, spin-polarised, 5 steps): 58 min on 32 vCPUs (AMD EPYC).", "VASP, optB88-vdW single point with band energies (14 atoms, 6×6×6 k-mesh, bands at 123 k-points, spin-polarised): 16 min on 16 vCPUs (AMD EPYC).", "Together these used 61 vCPU-hours."]}}